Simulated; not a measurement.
{"formula": "Ba2CaAg3Sn4", "space_group": "P-4m2", "property": "electric field gradients and quadrupole couplings", "method": {"name": "r²SCAN", "program": "dft", "known_error": "In our tests on 74 crystals, 83 quadrupole couplings of various elements lay typically 10% from the measured ones, and within 25% four times in five, though small ones can be far off."}, "notes": ["The gradients are for atoms at rest. Vzz is the tensor's principal value of largest size. A coupling is the size of eQVzz/h, for the isotope's tabulated quadrupole moment Q (Stone, IAEA, INDC(NDS)-0833, 2021). A site's number counts its element's sites in the structure's order.", "Spin–orbit coupling is left out, which can move the gradients at and beside Sn. In our tests it moved some heavy elements' by next to nothing, and Bi's in Bi₂Se₃ by over half."], "caution": "Some of these results are doubtful; see the notes after them.", "values": {"sites": {"Ba": {"Vzz_1e21_V_per_m2": 6.15, "asymmetry": 0.47, "Vzz_axis": "along c", "isotope": "137Ba", "quadrupole_coupling_size_MHz": 35.1, "highest_NQR_line_MHz": 18.2}, "Ca": {"Vzz_1e21_V_per_m2": -1.09, "asymmetry": 0.0, "isotope": "43Ca", "quadrupole_coupling_size_MHz": 1.08, "highest_NQR_line_MHz": 0.231}, "Ag1": {"Vzz_1e21_V_per_m2": -2.84, "asymmetry": 0.0}, "Ag2": {"Vzz_1e21_V_per_m2": -4.02, "asymmetry": 0.19}, "Sn1": {"Vzz_1e21_V_per_m2": -16.6, "asymmetry": 0.0}, "Sn2": {"Vzz_1e21_V_per_m2": -18.1, "asymmetry": 0.0}, "Sn3": {"Vzz_1e21_V_per_m2": 15.5, "asymmetry": 0.95}}}, "structure": {"cell": {"a": 4.783, "c": 12.647}, "sites": [["Ba", "2g", 0, 0.5, 0.2646], ["Ca", "1a", 0, 0, 0], ["Ag", "1b", 0.5, 0.5, 0], ["Ag", "2g", 0, 0.5, 0.6276], ["Sn", "1c", 0.5, 0.5, 0.5], ["Sn", "1d", 0, 0, 0.5], ["Sn", "2g", 0, 0.5, 0.847]], "relaxed_in": "r²SCAN", "starting_structure": "a calculated one from the Alexandria database"}, "ground_state": {"method": "r²SCAN", "program": "dft", "energy_above_hull_meV_per_atom": 110, "magnetic_order": "none"}, "notes_on_the_results": {"notes": ["At Ca, Ag1, Ag2, Sn1, Sn2 and Sn3, a coarser mesh of k-points may change the gradient by up to a quarter, or by 0.04 × 10²¹ V/m² where it is small.", "Where the asymmetry is near 1, Vzz's sign and axis say little."]}, "run_times": {"this_property": ["r²SCAN single point with electric field gradients, 2 runs (10 atoms): 41 s (1,352 k-points) and 47 s (845 k-points) on 16 vCPUs (Intel Xeon)."]}}